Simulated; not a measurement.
{"formula": "HgCdRe2O8", "space_group": "C2/m", "property": "effective masses", "method": {"name": "r²SCAN+rVV10 without spin–orbit coupling or phonons, as the bare bands' conductivity masses, averaged over each edge's carriers at 300 K", "program": "The DFT code and BoltzTraP2 26.3.1"}, "notes": ["The layers lie in the ab plane.", "A carrier's mass is the harmonic mean over directions.", "The distance to the next band is the least at one k-point, among the states within 0.1 eV of the edge.", "Spin–orbit coupling on its heavy atoms can change the masses markedly.", "Values are capped at 50 mₑ. A heavier mass is only rough, and the interpolation's noise can make it far too light.", "Coordinates of k are in the reciprocal axes of the conventional cell.", "The remaining notes are on the crystal's structure and ground state.", "The gap in r²SCAN+rVV10 is typically 20 to 30% too narrow, by our tests."], "caution": "Some of these results are doubtful; see the notes after them.", "structure": {"cell": {"a": 10.558, "b": 6.247, "c": 7.625, "beta": 119.53}, "sites": [["Hg", "2a", 0, 0, 0], ["Cd", "2d", 0, 0.5, 0.5], ["Re", "4i", 0.2467, 0, 0.7518], ["O", "4i", 0.3657, 0, 1.0041], ["O", "4i", 0.3413, 0, 0.6196], ["O", "8j", 0.1387, 0.227, 0.691]], "relaxed_in": "r²SCAN+rVV10", "starting_structure": "a calculated one from the Alexandria database"}, "values": {"electron_mass_mₑ": 3.2, "electron_masses_by_direction_mₑ": {"at 5° from c": 2.3, "along b": 3.5, "at 5° from the normal to the bc plane": 4.8}, "electron_mass_within_layers_mₑ": 3.5, "electron_density_of_states_mass_mₑ": 3.2, "effective_density_of_conduction_states_at_300_K_per_cm3": 1.4e+20, "conduction_bottom_at": "zone-boundary point k = (1, 0, 0)", "distance_to_the_next_conduction_band_eV": 0.0, "hole_mass_mₑ": 3.7, "hole_masses_by_direction_mₑ": {"along b": 1.6, "along a": 5.1, "normal to the ab plane": "over 50"}, "hole_mass_within_layers_mₑ": 2.5, "hole_density_of_states_mass_mₑ": 11, "effective_density_of_valence_states_at_300_K_per_cm3": 9.1e+20, "valence_top_at": "near k = (0.06, 0.62, −0.06)", "distance_to_the_next_valence_band_eV": 1.28}, "ground_state": {"method": "r²SCAN+rVV10", "program": "dft", "energy_above_hull_meV_per_atom": 47, "magnetic_order": "none"}, "notes_on_the_results": {"notes": ["Holes, whose edge lies at a point near k = (0.06, 0.62, −0.06): 1.62 mₑ along b, 5.07 along a and 250 normal to the ab plane, with a harmonic mean of 3.67. Within the layers the mass runs from 1.62 mₑ along b to 5.07 along a, with a harmonic mean of 2.46. Their density-of-states mass, with all bands and valleys, is 11.0 mₑ. At the edge's own wavevector, the next band lies 1.39 eV lower. Among the states within 0.1 eV of the edge, that vertical distance falls to about 1.28 eV.", "The remaining notes are on the crystal's structure and ground state.", "The crystal's relaxation moved far from the starting structure."], "on_the_method": {"known_error": "We have no test on bands as narrow as its electrons' and holes', whose masses depend strongly on the functional, and whose real carriers often hop as small polarons."}}, "run_times": {"this_property": ["r²SCAN+rVV10 single point with band energies, 5 runs (12 atoms, 45 k-points): from 9 s to 28 s (both of those: bands at 320 k-points) on 16 vCPUs, summing to 83 s.", "r²SCAN+rVV10 single point with band energies (12 atoms, 45 k-points, bands at 1 k-point): 13 s on 4 vCPUs (Intel Xeon).", "BoltzTraP2, band interpolation and Boltzmann transport (12 atoms, 5 bands, 589 irreducible k-points): 8 s on 4 vCPUs (AMD EPYC).", "Together these used 24 vCPU-minutes."]}}